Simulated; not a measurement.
{"formula": "BaRh4B", "space_group": "P6/mmm", "property": "magnetic moments under pressure", "method": {"name": "r²SCAN, from cells of slightly less and more volume with the shape and atoms relaxed, at 0 K", "program": "dft", "known_error": "In our tests of r²SCAN on three strongly magnetic metals, the net moment's fall with pressure was within 12% of the measured one in two of them, but three times too small in YFe₂, and in 29 crystals whose d ln m/d ln V was 1 or more, another meta-GGA found no magnetic order in half, and typically differed by a factor of two in the rest."}, "caution": "Some of these results are doubtful; see the notes after them.", "values": {"log_moment_slope_with_log_volume": 8.12, "hydrostatic_bulk_modulus_GPa": 152}, "structure": {"cell": {"a": 5.63, "c": 7.128}, "sites": [["Ba", "1a", 0, 0, 0], ["Ba", "1b", 0, 0, 0.5], ["Rh", "2c", "1/3", "2/3", 0], ["Rh", "6i", 0.5, 0, 0.3006], ["B", "2d", "1/3", "2/3", 0.5]], "relaxed_in": "r²SCAN", "starting_structure": "a calculated one from the Alexandria database"}, "ground_state": {"method": "r²SCAN", "program": "dft", "energy_above_hull_meV_per_atom": 53, "magnetic_order": "ferromagnetic"}, "notes_on_the_results": {"notes": ["With 2% less and more volume (steps of 0.02 in ln V), and the shape and atoms relaxed, in the same magnetic order, the pressure changes by +3.19 and −2.90 GPa, which is a bulk modulus of 152 GPa. Each 1% of volume changes a by 0.37% and c by 0.25%.", "The integral of the spin density's size, which is 0.17 μB per atom, changes by −16.94% when squeezed and by +15.53% when stretched, so d ln m/d ln V is 8.12. The net moment changes by −0.148 and +0.131 μB per formula unit.", "Its elastic constants didn't settle whether the structure is mechanically stable, and these results are for it with its symmetry kept.", "The remaining notes are on the crystal's structure and ground state.", "DFT often gives a metal weak moments that the real one lacks, so this one's may not be real.", "The ground state leaves out spin–orbit coupling, which is strong on Rh, and can change or remove the moments, and with them the order and any gap."]}, "run_times": {"this_property": ["r²SCAN relaxation in a fixed cell, 5 runs (12 atoms, 567 k-points, spin-polarised): from 26 s (2 steps) to 41 s (3 steps) on 16 vCPUs (Intel Xeon), summing to 2.7 min."]}}